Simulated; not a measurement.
{"formula": "CsRbPaBr6", "space_group": "P-31c", "property": "electric field gradients and quadrupole couplings", "method": {"name": "r²SCAN+rVV10", "program": "dft", "known_error": "In our tests on 74 crystals, none a known magnet or with a U, 83 quadrupole couplings lay typically 10% from the measured ones, but small ones can be far off, and in four salts with nearly degenerate d orbitals Fe's Mössbauer splittings were mostly 1.6 to 3 times too large."}, "notes": ["The gradients are for atoms at rest. Vzz is the tensor's principal value of largest size. A coupling is the size of eQVzz/h, for the isotope's tabulated quadrupole moment Q (Stone, IAEA, INDC(NDS)-0833, 2021).", "Spin–orbit coupling is left out, which can move the gradients at and beside Pa. In our tests it moved some heavy elements' by next to nothing, and Bi's in Bi₂Se₃ by over half.", "The gradients are those of the magnetic state, whose order, uneven filling of the orbitals or slight distortion can give a site a gradient or an asymmetry that the structure's symmetry forbids. Where it makes a site's atoms differ, the largest is given. An NQR line leaves out the hyperfine field of that order, which would split it.", "The remaining notes are on the crystal's structure and ground state.", "Few compounds of Pa have been made, so a missing competing phase is likelier than usual.", "A partly filled 5f shell has several states in r²SCAN, and a calculation can end in one that is up to 0.1 eV per atom above the lowest, with another gap and another ranking of the magnetic orders.", "r²SCAN puts the filled 5f levels of protactinium too high and the empty ones too low, so the real gap may be much wider than r²SCAN's, as it was by 1.5 to 2 eV in our tests of three dioxides.", "With spin–orbit coupling a gap in r²SCAN+rVV10 is usually too narrow, so it needn't be nearer the real one than the gap without.", "r²SCAN+rVV10 can choose the wrong magnetic order, or give one to a crystal that really has none."], "caution": "The crystal's structure or ground state is in some doubt; see the notes after the results.", "structure": {"cell": {"a": 8.647, "c": 11.716}, "sites": [["Cs", "2c", "1/3", "2/3", 0.25], ["Rb", "2b", 0, 0, 0], ["Pa", "2d", "2/3", "1/3", 0.25], ["Br", "12i", 0.072, 0.3946, 0.6141]], "relaxed_in": "r²SCAN+rVV10", "starting_structure": "a calculated one from the Alexandria database"}, "values": {"sites": {"Cs": {"Vzz_1e21_V_per_m2": 3.46, "asymmetry": 0.0, "isotope": "133Cs", "quadrupole_coupling_size_MHz": 0.287, "highest_NQR_line_MHz": 0.061}, "Rb": {"Vzz_1e21_V_per_m2": 3.43, "asymmetry": 0.0, "isotope": "87Rb", "quadrupole_coupling_size_MHz": 11.1, "highest_NQR_line_MHz": 5.54}, "Pa": {"Vzz_1e21_V_per_m2": null}, "Br": {"Vzz_1e21_V_per_m2": 7.92, "asymmetry": 0.52, "Vzz_axis": "towards a neighbouring Pa", "isotope": "79Br", "quadrupole_coupling_size_MHz": 59.1, "highest_NQR_line_MHz": 30.9}}}, "ground_state": {"method": "r²SCAN+rVV10", "program": "dft", "energy_above_hull_meV_per_atom": 66, "magnetic_order": "ferromagnetic", "kind_of_order_is_decided_in_this_method": false}, "notes_on_the_results": {"notes": ["In 10²¹ V/m², Vzz comes out as +3.91 (asymmetry 0.00) at Pa. That isn't given as a value, since the f shell may be partly filled, and this calculation can't be relied on for which of its orbitals are filled.", "By Löwdin's projections, Br's p orbital along the axis of Vzz holds 1.73 electrons, and the two across it 1.83 each on average. These counts move charge from anions to cations, so they compare only between sites with like neighbours, and to about 0.03 electron. In our tests an imbalance of under 0.2 electron followed the gradient poorly.", "The remaining notes are on the crystal's structure and ground state.", "The ground state's moments on protactinium are the spins alone, without the orbital moments that spin–orbit coupling brings. The real moments on protactinium, and their order, may be quite different, or they may vanish.", "The magnetic order is undecided, since the lowest states are too close to rank with confidence. The spins lie 7.7 Å or more apart and hardly couple, so they would be paramagnetic at all but the lowest temperatures."]}, "run_times": {"this_property": ["r²SCAN+rVV10 single point with electric field gradients (18 atoms, 81 k-points, spin-polarised): 43 s on 16 vCPUs (Intel Xeon).", "r²SCAN+rVV10 single point (18 atoms, 81 k-points, spin-polarised): 35 s on 16 vCPUs (Intel Xeon).", "Together these used 21 vCPU-minutes."]}}